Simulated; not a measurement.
{"formula": "Ca2Al2O5", "space_group": "Ima2", "property": "point defect", "of": {"defect": "Si on Al's site", "site": ["Al", "4b", 0.25, 0.5744, 0.0427]}, "method": {"name": "HSE06 supercell at one k-point, with the atoms relaxed from where r²SCAN left them after a search in PBEsol, and corrected for its size, with r²SCAN's changes of energy in a larger supercell of 216 atoms", "program": "VASP 6.6.1, with our DFT code for the band gap and the permittivities, and pydefect 0.10.1 for the correction", "known_error": "Twenty donors' levels were 0.13 eV from measured ones on average, but the eight deeper than 0.1 eV were 0.3 off and the worst 1.2; those tests had no larger supercell and no relaxation in the hybrid."}, "notes": ["Only the nearest neighbours are listed, so longer bonds may be left out. An element's sites are numbered in the order in which the structure lists them.", "The remaining notes are on the crystal's structure and ground state.", "The measured crystal that matches it was made under high pressure, and may be only metastable at normal pressure.", "The gap in r²SCAN is typically 20 to 30% too narrow, by our tests."], "caution": "Some of these results are doubtful; see the notes after them.", "values": {"host_band_gap_eV": 5.35, "stable_charges": null, "transition_levels": [{"charges": "+1/-1", "above_valence_band_eV": null, "below_conduction_band_eV": null}]}, "structure": {"cell": {"a": 14.374, "b": 5.404, "c": 5.228}, "sites": [["Ca", "8c", 0.1074, 0.0245, 0], ["Al", "4a", 0, 0, 0.4936], ["Al", "4b", 0.25, 0.5744, 0.0427], ["O", "4b", 0.25, 0.6365, 0.3791], ["O", "8c", 0.0104, 0.7477, 0.2447], ["O", "8c", 0.1412, 0.0562, 0.4792]], "relaxed_in": "r²SCAN", "starting_structure": "a measured one from the Crystallography Open Database"}, "ground_state": {"method": "r²SCAN", "program": "our DFT code", "energy_above_hull_meV_per_atom": 0, "magnetic_order": "none"}, "notes_on_the_results": {"notes": ["Charges from +1 to −1 were calculated, in a supercell of 90 atoms whose images lie 11.0 Å apart. There, at one mean-value k-point, away from Γ, VASP relaxed 28 defect structures with PBEsol, and then, with r²SCAN, the best at each charge that the defect held. A relaxation stops, often at its first step in the second functional, once it is predicted to gain under 4 meV more in the first or 8 meV in the second, and that gain is counted. One that runs out of steps may have up to 50 meV left. The size correction (after Kumagai and Oba) uses a static permittivity of 9.8 to 14.3 by axis. Each of two sites of Al had its own search through the charges. The numbers here are for the site Al2, on which the defect costs least in PBEsol at a charge of +1.", "VASP then relaxed the perfect cell and three of the defect's structures in HSE06, on the same lattice. The perfect cell's atoms moved by up to 0.01 Å, which gained 0.01 eV, and the defect's structures were given the same moves beforehand. The valence-band top is the perfect cell's highest level, moved by r²SCAN's step from its k-point to the true top. The gap of 5.35 eV is HSE06's by our DFT code on r²SCAN's structure, plus the 0.05 eV by which relaxing widened it at the cell's k-point.", "The study in r²SCAN has these doubts. At a charge of −1, but for the move of the conduction-band bottom to HSE06's, electrons are bound hardly more deeply than in the perfect crystal, if at all, and may lie on the host. So that charge isn't counted. Whether a charge more negative than 0 is stable isn't known, since that turns on an energy that this method can't give. The hybrid started only from its structures, so a level beside a charge of −1 isn't settled here either.", "With r²SCAN, VASP also relaxed the states that are stable or nearly so in a larger supercell, of 216 atoms whose images lie 14.4 Å apart, and corrected them likewise. That changed their energies by +0.02 eV at +1 and +0.06 eV at −1. HSE06 wasn't run in that cell, and its energies at those charges are given the same changes.", "As the Fermi level rises through the gap, the defect's charge seems to go from +1 to −1. (+1/−1) isn't settled: at a charge of 0, the search for a trapped electron found only one that has at most a quarter of its orbital on any one atom, and whose depth this method can't give. Such a carrier can still be a small polaron that one atom shares with its neighbours. By r²SCAN or r²SCAN+rVV10, with the self-interaction taken out, most that we examined had over two thirds of their orbital on seven atoms. Whatever that state's energy, the charges +1 and −1 cross 4.54 eV above the valence-band top and 0.81 eV below the conduction-band bottom, so the donor level is at least that deep. The charge of −1 may not be stable at all, since the state at a charge of 0 may lie lower.", "Counting from the valence-band top, the study from r²SCAN's energies, in HSE06's gap of 5.30 eV on r²SCAN's structure, has (+1/−1) unsettled at 4.49 eV. Not all of that study's levels are settled.", "At a charge of +1, it has 4 O at 1.61 to 1.67 Å, where Al had 4 O at 1.75 to 1.79 Å. At a charge of −1, it has 3 O at 1.67 to 1.72 Å, where Al had 4 O at 1.75 to 1.79 Å (of which 1 O is now 3.06 Å away), and one O atom has moved 1.4 Å away from the defect's site.", "The defect's own relaxation in HSE06 gained 0.01 eV at +1 and 0.03 eV at −1.", "The levels on the other site are only for information, and are from r²SCAN's energies in the first supercell, counted from HSE06's valence-band top. On Al1 it costs 1.06 eV more in mid-gap, and has (+1/−1) unsettled at 4.71 eV. So a lower state on another site may have been missed.", "These further numbers aren't settled. A state at a charge of 0 isn't counted, since a carrier is held only weakly or loosely, and a distortion that wasn't calculated might trap it. If it is counted, then by HSE06's own states, at +1, 0 and −1, (+1/0) lies 0.59 eV inside the conduction band, and the uncounted state at a charge of 0 misses being stable by 1.40 eV.", "HSE06 often makes so wide a gap too narrow, by a few tenths of an eV or, in the widest, by over 2 eV, so levels may lie further from one edge or both than is given, and one just inside the true gap may be missed."]}, "run_times": {"this_property": ["Our DFT code, r²SCAN single point (18 atoms, 72 k-points): 12 s on 4 vCPUs (AMD EPYC).", "Our DFT code, HSE06 single point with band energies (18 atoms, 32 k-points, bands at 2 k-points): 44 s on 16 vCPUs (AMD EPYC).", "Our DFT code, r²SCAN single point with band energies (18 atoms, 128 k-points, bands at 4 k-points): 16 s on 4 vCPUs (AMD EPYC).", "Our DFT code, r²SCAN DFPT Γ-point phonons, permittivity and Born charges with their ground state (18 atoms, 72 k-points, further k-points of its own for the field's response): 36 s on 16 vCPUs (AMD EPYC).", "pydefect, finite-size charge corrections, 45 runs: 2 to 4 s each on 4 vCPUs, summing to 2.1 min.", "Its runs, timed or not, include those on the perfect crystal, and the semilocal search for the defect's structures."]}}